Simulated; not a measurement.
{"formula": "CsHf2Br9", "space_group": "P2/c", "property": "electric field gradients and quadrupole couplings", "method": {"name": "r²SCAN+rVV10", "program": "dft", "known_error": "In our tests on 74 crystals, 83 quadrupole couplings of various elements lay typically 10% from the measured ones, and within 25% four times in five, though small ones can be far off."}, "notes": ["The gradients are for atoms at rest. Vzz is the tensor's principal value of largest size. A coupling is the size of eQVzz/h, for the isotope's tabulated quadrupole moment Q (Stone, IAEA, INDC(NDS)-0833, 2021). A site's number counts its element's sites in the structure's order.", "Spin–orbit coupling is left out, which can move the gradients at and beside Hf. In our tests it moved some heavy elements' by next to nothing, and Bi's in Bi₂Se₃ by over half.", "The remaining notes are on the crystal's structure and ground state.", "The gap of a halide in r²SCAN+rVV10 is typically 25 to 35% too narrow, by our tests."], "values": {"sites": {"Cs": {"Vzz_1e21_V_per_m2": 1.75, "asymmetry": 0.21, "isotope": "133Cs", "quadrupole_coupling_size_MHz": 0.145, "highest_NQR_line_MHz": 0.031}, "Hf": {"Vzz_1e21_V_per_m2": 4.37, "asymmetry": 0.49, "isotope": "177Hf", "quadrupole_coupling_size_MHz": 356, "highest_NQR_line_MHz": 74.4}, "Br1": {"Vzz_1e21_V_per_m2": -20.1, "asymmetry": 0.22, "Vzz_axis": "at 89° to its shortest bond (to Hf)", "isotope": "79Br", "quadrupole_coupling_size_MHz": 150, "highest_NQR_line_MHz": 75.5}, "Br2": {"Vzz_1e21_V_per_m2": 13.8, "asymmetry": 0.28, "Vzz_axis": "towards a neighbouring Hf", "isotope": "79Br", "quadrupole_coupling_size_MHz": 103, "highest_NQR_line_MHz": 52.2}, "Br3": {"Vzz_1e21_V_per_m2": 12.4, "asymmetry": 0.28, "Vzz_axis": "towards a neighbouring Hf", "isotope": "79Br", "quadrupole_coupling_size_MHz": 92.8, "highest_NQR_line_MHz": 47.0}, "Br4": {"Vzz_1e21_V_per_m2": 11.8, "asymmetry": 0.2, "Vzz_axis": "towards a neighbouring Hf", "isotope": "79Br", "quadrupole_coupling_size_MHz": 88.0, "highest_NQR_line_MHz": 44.3}, "Br5": {"Vzz_1e21_V_per_m2": -21.0, "asymmetry": 0.23, "Vzz_axis": "at 90° to its shortest bond (to Hf)", "isotope": "79Br", "quadrupole_coupling_size_MHz": 156, "highest_NQR_line_MHz": 78.9}}}, "structure": {"cell": {"a": 9.946, "b": 6.662, "c": 12.976, "beta": 112.69}, "sites": [["Cs", "2e", 0, 0.0915, 0.25], ["Hf", "4g", 0.3244, 0.2477, 0.6314], ["Br", "2f", 0.5, 0.4505, 0.25], ["Br", "4g", 0.1058, 0.4015, 0.6535], ["Br", "4g", 0.2039, 0.0823, 0.0536], ["Br", "4g", 0.2961, 0.4075, 0.4506], ["Br", "4g", 0.4112, 0.0909, 0.8439]], "relaxed_in": "r²SCAN+rVV10", "starting_structure": "a calculated one from the Materials Project"}, "ground_state": {"method": "r²SCAN+rVV10", "program": "dft", "energy_above_hull_meV_per_atom": 0, "magnetic_order": "none"}, "notes_on_the_results": {"notes": ["By Löwdin's projections, Br1's p orbital along the axis of Vzz holds 1.87 electrons, and the two across it 1.72 each on average; Br2's p orbital along the axis of Vzz holds 1.68 electrons, and the two across it 1.81 each on average; Br5's p orbital along the axis of Vzz holds 1.89 electrons, and the two across it 1.73 each on average. These counts move charge from anions to cations, so they compare only between sites with like neighbours, and to about 0.03 electron. In our tests an imbalance of under 0.2 electron followed the gradient poorly."]}, "run_times": {"this_property": ["r²SCAN+rVV10 single point with electric field gradients (24 atoms, 50 k-points): 21 s on 16 vCPUs (AMD EPYC).", "r²SCAN+rVV10 single point (24 atoms, 50 k-points): 41 s on 16 vCPUs (AMD EPYC).", "Together these used 17 vCPU-minutes."]}}